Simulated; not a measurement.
{"formula": "SrCuP", "space_group": "P6_3/mmc", "property": "Seebeck coefficient against doping and temperature", "of": {"carriers": "holes"}, "method": {"name": "Boltzmann equation at a constant relaxation time, on r²SCAN's bands with spin–orbit coupling", "program": "The DFT code and BoltzTraP2 26.3.1", "known_error": "In our tests on six undoped semimetals at 300 K, it had the wrong sign in four, and missed the measured coefficients by 9 to 177 μV/K. In later tests with the DFT code on ScAs and WSi₂, whose bands overlap by over 1 eV, it had the right signs, and missed their small coefficients by up to 7 μV/K. Our only test on a doped crystal whose bands overlap by over 0.1 eV in r²SCAN was Cu₃SbSe₄, which is really a semiconductor, and there it missed measured coefficients by up to 340 μV/K. Our checks add no k-points between the lines that a note describes, so a value can occasionally be off by several times what they show, above all where many bands cross near an edge, as in a supercell."}, "notes": ["Each mass is that of one parabolic band with as many holes and the same conductivity or Seebeck coefficient. Those are of the holes alone, and count the undoped crystal's own among them.", "The values without an axis are for grains of all orientations side by side.", "While one sign of carrier conducts, the coefficient depends on how the relaxation time changes with energy, and not on its length. The second set of values has scattering in proportion to the density of states, which in doped crystals missed measurements by more, nearly always falling short, and sometimes had the wrong sign. Among undoped semimetals it had the measured sign in CoSi, NbP, NbAs, TaAs and ScAs, but on r²SCAN's bands not in Fe₂VAl.", "Doping only moves the Fermi level in the static crystal's bands, which is crude at 10²¹ per cm³. Phonon drag and polarons are left out, and whether the crystal can be so doped or so heated isn't calculated."], "caution": "Some of these results are doubtful; see the notes after them.", "structure": {"cell": {"a": 4.103, "c": 8.514}, "sites": [["Sr", "2a", 0, 0, 0], ["Cu", "2c", "1/3", "2/3", 0.25], ["P", "2d", "1/3", "2/3", 0.75]], "relaxed_in": "r²SCAN", "starting_structure": "a calculated one from the Materials Project"}, "values": {"net_doping_per_cm3": [1e+18, 1e+19, 1e+20, 1e+21], "seebeck_coefficient_microvolt_per_K": {"300 K": [3, 9, 51, 21], "600 K": [14, 18, 55, 44], "900 K": [17, 20, 47, 67]}, "seebeck_coefficient_with_scattering_by_density_of_states_microvolt_per_K": {"300 K": [81, 80, 51, -6], "600 K": [74, 74, 62, -6], "900 K": [67, 66, 60, 4]}, "seebeck_coefficient_by_axis_microvolt_per_K": {"a": {"300 K": [8, 13, 53, 21], "600 K": [21, 25, 59, 46], "900 K": [27, 30, 55, 69]}, "c": {"300 K": [-40, -33, 33, null], "600 K": [-57, -52, 1, null], "900 K": [-82, -78, -44, null]}}, "conductivity_over_relaxation_time_1e18_per_ohm_m_s": {"300 K": [8.4, 8.4, 11, 57], "600 K": [13, 13, 15, 57], "900 K": [19, 19, 20, 56]}, "conductivity_over_relaxation_time_by_axis_1e18_per_ohm_m_s": {"a": {"300 K": [11, 12, 15, 82], "600 K": [18, 18, 21, 81], "900 K": [25, 25, 28, 80]}, "c": {"300 K": [2.3, 2.3, 2.5, null], "600 K": [3.6, 3.5, 3.5, null], "900 K": [5.1, 5.0, 4.8, null]}}, "undoped_seebeck_coefficient_microvolt_per_K": {"300 K": 3, "600 K": 14, "900 K": 17}, "undoped_seebeck_coefficient_with_scattering_by_density_of_states_microvolt_per_K": {"300 K": 81, "600 K": 74, "900 K": 67}, "undoped_seebeck_coefficient_by_axis_microvolt_per_K": {"a": {"300 K": 7, "600 K": 21, "900 K": 27}, "c": {"300 K": -40, "600 K": -58, "900 K": -82}}, "undoped_conductivity_over_relaxation_time_1e18_per_ohm_m_s": {"300 K": 8.4, "600 K": 13, "900 K": 19}, "undoped_conductivity_over_relaxation_time_by_axis_1e18_per_ohm_m_s": {"a": {"300 K": 11, "600 K": 18, "900 K": 25}, "c": {"300 K": 2.3, "600 K": 3.6, "900 K": 5.1}}, "undoped_carriers_of_each_sign_per_cm3": {"300 K": 5.7e+19, "600 K": 9.5e+19, "900 K": 1.5e+20}, "fermi_level_below_the_valence_band_top_eV": {"300 K": [0.12, 0.12, 0.17, 0.53], "600 K": [0.14, 0.14, 0.18, 0.51], "900 K": [0.16, 0.16, 0.2, 0.5]}, "conductivity_mass_in_electron_masses": {"300 K": [0.28, 0.28, 0.29, 0.49], "600 K": [0.3, 0.3, 0.31, 0.5], "900 K": [0.34, 0.34, 0.35, 0.51]}, "seebeck_mass_in_electron_masses": {"300 K": [0.52, 0.52, 0.54, 0.69], "600 K": [0.54, 0.54, 0.55, 0.74], "900 K": [0.57, 0.57, 0.58, 0.78]}, "highest_power_factor_over_relaxation_time_1e10_W_per_m_K2_s": {"300 K": 4.0, "600 K": null, "900 K": 25}, "doping_at_that_power_factor_per_cm3": {"300 K": 2e+20, "600 K": null, "900 K": 1e+21}, "seebeck_coefficient_at_that_power_factor_microvolt_per_K": {"300 K": 49, "600 K": null, "900 K": 67}, "overlap_of_these_bands_eV": 0.13}, "ground_state": {"method": "r²SCAN", "program": "dft", "energy_above_hull_meV_per_atom": 0, "magnetic_order": "none"}, "notes_on_the_results": {"notes": ["The undoped crystal's own electrons and holes change the coefficient by 10 μV/K or more up to 10²⁰ per cm³ at 300 K, up to 10²⁰ at 600 K and up to 10²⁰ at 900 K, and the second set's often at heavier doping and lower temperature too. Those values hang on the overlap, and on giving electrons and holes the same relaxation time. r²SCAN can close a real gap. HSE06 gives these bands a gap of 0.35 eV.", "The bands have an overlap of 0.13 eV, against an overlap of 0.12 eV without spin–orbit coupling. A narrow gap or an overlap can change much with the method, and these results with it.", "Within 0.3 eV of their top, the valence bands have maxima at Γ (one valley) and at Γ (one valley, 0.04 eV lower).", "The sums count the calculated bands' states within 1.2 eV of the band edges, with BoltzTraP2's limit on the Fermi function's argument (fd._FD_XMAX) set to 60. For the second set, our script finds the mean squared velocity at each energy in bins of 0.005 meV, on up to eight randomly shifted k-meshes.", "BoltzTraP2 interpolated the bands from 295 k-points that symmetry leaves distinct, and misses further points near the edges by about 2 meV. The crystal's lattice planes lie up to 8.5 Å apart, so each k-point near a band edge was put on a line of 20 across the zone, at right angles to those planes. As a check, the sums were repeated with lines of half as many, and with a Fourier series that is smoother from one line to the next, and on a coarser mesh of the interpolated bands, each time with other random shifts. That changes the given tables of Seebeck coefficients and conductivities by 5% or less, with a coefficient's size taken as at least 86 μV/K and at most 500. Any that it changes by over 5%, or doesn't give, is null, as is an axis's coefficient wherever its conductivity is. So is any mass or power factor that rests on one, or itself changes by over 10%, or whose best doping isn't settled.", "If the real crystal has a gap, even HSE06 may leave it too narrow or closed, since the structure was relaxed without one, which can move the bonds that set it.", "The undoped values hang on the overlap, and the coefficient above all on the assumption that electrons and holes have the same relaxation time.", "The highest power factor is sought among the dopings of 10¹⁷ to 10²¹ per cm³ that give the coefficient the carriers' own sign, and leave the Fermi level within 0.5 eV of the overlap. At 900 K it is still rising at one of those limits. At 300 and 900 K its coefficient is under 100 μV/K in size, so the carriers' own conduction of heat would leave a poor thermoelectric.", "The remaining notes are on the crystal's structure and ground state.", "The ground state's bands, in r²SCAN, touch or overlap only slightly, and that functional can close a real gap."]}, "run_times": {"this_property": ["r²SCAN+SOC single point with band energies, 3 runs (6 atoms, 500 k-points): from 9 s (bands at 36 k-points) to 16 s (bands at 78 k-points) on 16 vCPUs (AMD EPYC), summing to 39 s.", "r²SCAN+SOC single point with band energies (6 atoms, 500 k-points, bands at 136 k-points): 46 s on 4 vCPUs (Intel Xeon).", "BoltzTraP2, band interpolation and Boltzmann transport, 4 runs (6 atoms, 6 bands): from 12 s to 34 s (both of those: 295 irreducible k-points) on 4 vCPUs (AMD EPYC), summing to 73 s.", "BoltzTraP2, band interpolation and search for valleys (6 atoms, 6 bands, 165 irreducible k-points): 3 s on 4 vCPUs (AMD EPYC).", "Together these used 19 vCPU-minutes."]}}